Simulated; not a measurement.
{"formula": "AlNbBr8", "space_group": "Cmcm", "property": "orbital make-up of the electronic states", "method": {"name": "r²SCAN+rVV10, with Löwdin's projections of the states", "program": "our DFT code", "known_error": "In our tests on 61 crystals, our DFT code and VASP agreed within 0.05 eV on a centre and 1 point on a share nine times in ten, but another choice of orbitals often changes a share by 10 to 60% of itself, and typically moves a centre by 0.1 eV, or by 0.3 for an early metal's d and 0.7 for a metal's p."}, "notes": ["Our DFT code projects the states on free atoms' orbitals, made orthogonal by Löwdin's method, and our own script averages over energy, so counts and shares are approximate.", "A shell's centre is the mean energy of the middle 80% of its filled states, over all its element's atoms, and its marks are the means around their 10% and 90% points. Its count includes its share of the bonds, so a formally empty shell has one too.", "Energies are from the valence-band top, and states are counted down to −17 eV. A shell may have gaps between its marks, so its centre is a mean and needn't be a level. Weight in a distant band can pull a mark far out, and the centre too.", "The shares of the highest filled and the lowest empty state are means over any states that are degenerate with them. Those within 0.3 eV can differ, since a flatter band nearby can outweigh that state.", "The rest of the states lies in shells that aren't named, such as most elements' outer s, or in no orbital, as between the atoms. Most metals' empty p shells aren't projected on, so their neighbours' counts and shares take in part of that weight.", "These states are calculated without spin–orbit coupling, which would split Br 4p."], "caution": "The crystal's structure or ground state is in some doubt; see the notes after the results.", "values": {"filled_shells": {"Al 3p": {"electrons_per_atom": 1.6, "centre_eV": null, "lower_mark_eV": null, "upper_mark_eV": -1.6}, "Nb 4d": {"electrons_per_atom": 3.7, "centre_eV": null, "lower_mark_eV": null, "upper_mark_eV": -1.7}, "Br 4p": {"electrons_per_atom": 5.2, "centre_eV": -1.81, "lower_mark_eV": -3.6, "upper_mark_eV": -0.4}}, "shares_within_0.3_eV_of_the_valence_band_top_percent": {"Br 4p": 99}, "shares_within_0.3_eV_of_the_conduction_band_bottom_percent": {"Nb 4d": 67, "Br 4p": 30, "the rest": 3}, "shares_of_the_highest_filled_state_percent": {"Br 4p": 100}, "shares_of_the_lowest_empty_state_percent": {"Nb 4d": 69, "Br 4p": 28, "the rest": 4}}, "structure": {"cell": {"a": 8.193, "b": 17.986, "c": 8.574}, "sites": [["Al", "4c", 0, 0.1859, 0.25], ["Nb", "4c", 0, 0.3922, 0.25], ["Br", "8f", 0, 0.1166, 0.0294], ["Br", "8f", 0, 0.3695, 0.5336], ["Br", "8g", 0.2203, 0.2709, 0.25], ["Br", "8g", 0.226, 0.4765, 0.25]], "relaxed_in": "r²SCAN+rVV10", "starting_structure": "a calculated one from the Materials Project"}, "ground_state": {"method": "r²SCAN+rVV10", "program": "our DFT code", "energy_above_hull_meV_per_atom": 2, "magnetic_order": "none"}, "notes_on_the_results": {"notes": ["Part of Al 3p lies far down, among the s bands, which pull its lower mark down to −14.2 eV, and can pull its centre too, which comes out at −6.62 eV, so neither is given as a value.", "Part of Nb 4d lies far down, among the s bands, which pull its lower mark down to −8.8 eV, and can pull its centre too, which comes out at −3.16 eV, so neither is given as a value.", "The remaining notes are on the crystal's structure and ground state.", "In our tests on crystals of molecules, so narrow a gap in r²SCAN+rVV10 was typically 25 to 40% narrower than HSE06's."]}, "run_times": {"this_property": ["Our DFT code, r²SCAN+rVV10 single point with density of states (20 atoms, 48 k-points, 448-point k-mesh for the density of states): 43 s on 16 vCPUs (AMD EPYC)."]}}